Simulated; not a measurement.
{"formula": "C12H24AgI3S6", "space_group": "C2/m", "property": "spin–orbit splittings at the band edges", "method": {"name": "r²SCAN with spin–orbit coupling", "program": "dft", "known_error": "In our tests on 11 semiconductors with no atom heavier than tellurium, r²SCAN's split-off energies were typically 5% under the measured ones (in Carrier and Wei, arXiv:cond-mat/0403409), while its gaps are usually too narrow, and its spin splittings have had only one test against measurement (Sakano et al., arXiv:1205.3005)."}, "notes": ["The bands, and so the gap, were made self-consistent with spin–orbit coupling, with no atom moved.", "The crystal has an inversion, which with time reversal keeps every level twofold, so no band's spins are split.", "Coordinates of k are in the reciprocal axes of the conventional cell.", "The remaining notes are on the crystal's structure and ground state.", "r²SCAN+rVV10 puts Cu's and Ag's filled d levels too high, so such a compound's gap is typically 0.6 to 1.1 eV too narrow, and can close."], "structure": {"cell": {"a": 18.493, "b": 11.673, "c": 5.161, "beta": 96.11}, "sites": [["Ag", "2a", 0, 0, 0], ["C", "8j", 0.0414, 0.2864, 0.0151], ["C", "8j", 0.1661, 0.158, 0.1852], ["C", "8j", 0.1796, 0.1218, 0.9105], ["H", "8j", 0.0621, 0.2684, 0.8286], ["H", "8j", 0.0625, 0.3694, 0.0845], ["H", "8j", 0.1659, 0.1915, 0.772], ["H", "8j", 0.1876, 0.0946, 0.3287], ["H", "8j", 0.1951, 0.2384, 0.2325], ["H", "8j", 0.2375, 0.103, 0.9083], ["S", "4i", 0.1294, 0, 0.7667], ["S", "8j", 0.0729, 0.1771, 0.2512], ["I", "2d", 0, 0.5, 0.5], ["I", "4i", 0.3409, 0, 0.4566]], "relaxed_in": "r²SCAN+rVV10", "starting_structure": "a measured one from the Crystallography Open Database"}, "values": {"r²SCAN_gap_without_the_coupling_eV": 1.19, "r²SCAN_gap_with_the_coupling_eV": 1.21, "valence_top_at": "near k = (1.02, 0, −0.49)", "conduction_bottom_at": "zone-boundary point k = (1, 0, 0)", "valence_spin_splitting_meV": 0, "valence_spin_splitting_coefficient_α_eV_Å": 0, "conduction_spin_splitting_meV": 0, "conduction_spin_splitting_coefficient_α_eV_Å": 0}, "ground_state": {"method": "r²SCAN+rVV10", "program": "dft", "energy_above_hull_meV_per_atom": 60, "magnetic_order": "none"}, "notes_on_the_results": {"notes": ["Without the coupling, neither edge is a threefold level that lies clear of the other bands, so no split-off energy is given."]}, "run_times": {"this_property": ["r²SCAN single point, 2 runs (46 atoms): 5 s (24 k-points) and 12 s (84 k-points) on 16 vCPUs (AMD EPYC).", "r²SCAN single point with band energies, 2 runs (46 atoms, 24 k-points): 12 s (bands at 51 k-points) and 18 s (bands at 28 k-points) on 16 vCPUs.", "r²SCAN+SOC single point with band energies (46 atoms, 24 k-points, with a search for the band edges over many further k-points): 17 s on 16 vCPUs (AMD EPYC).", "Together these used 17 vCPU-minutes."]}}